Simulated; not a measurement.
{"formula": "RhPaTiO6", "space_group": "P4_2nm", "property": "relaxed structure and formation energy", "method": {"name": "r²SCAN", "program": "dft", "known_error": "On compounds of Pa to Cm in our tests, with or without rVV10, it missed over 50 measured formation enthalpies by 0.07 to 0.08 eV per atom and 147 volumes by 2.2% on average. Its competing phases and elements may have used any of our builds. Put on one zero, their energies agreed within 0.13 meV per atom in nine of ten, but about one magnetic run in fifty ended in another state."}, "notes": ["A learned potential took the relaxation's first steps, and DFT finished it. No distortion of lower symmetry was looked for, except any that an order of spins or orbitals brings, so the crystal may be unstable against one.", "The values with spin–orbit coupling rest on a further run, with no atom moved. All the others leave it out. With Pa to Cm we haven't tested the coupling's effect on the formation energy against measurement, and it can differ much between functionals and between programs.", "The hull is built from a list of measured and predicted phases of these elements, in the same method. Most of those were relaxed by a learned potential and then loosely by DFT, which in a few left the potential's cell as it was.", "In our tests the cohesive energies of 22 transition metals missed by 0.4 eV per atom on average, and a compound carries its elements' errors in proportion.", "In our tests the cohesive energies of Th to Cm missed by up to 1 eV per atom.", "A label such as O1 counts that element's sites, in the structure's order.", "Our list of phases has no other structure of this formula, so none was compared.", "Few compounds of Pa have been made, so a missing competing phase is likelier than usual.", "Protactinium has no stable isotope, so this crystal is radioactive.", "Where empty 5f levels set the gap, that in r²SCAN can be far narrower than a hybrid functional's, and we haven't tested it against measurement."], "structure": {"cell": {"a": 4.774, "c": 9.536}, "sites": [["Rh", "2a", 0, 0, 0], ["Pa", "2a", 0, 0, 0.3275], ["Ti", "2a", 0, 0, 0.6621], ["O", "4c", 0.1801, 0.1801, 0.8279], ["O", "4c", 0.196, 0.196, 0.513], ["O", "4c", 0.2075, 0.2075, 0.1561]], "relaxed_in": "r²SCAN", "before_relaxation": {"source": "a calculated one from the Alexandria database", "space_group": "P4_2nm", "cell": {"a": 4.826, "c": 9.591}, "sites": [["Rh", "2a", 0, 0, 0], ["Pa", "2a", 0, 0, 0.3269], ["Ti", "2a", 0, 0, 0.662], ["O", "4c", 0.1809, 0.1809, 0.8274], ["O", "4c", 0.1954, 0.1954, 0.5122], ["O", "4c", 0.2073, 0.2073, 0.1571]]}}, "values": {"formation_energy_eV_per_atom": -2.797, "energy_above_hull_meV_per_atom": 57, "cohesive_energy_eV_per_atom": 6.52, "band_gap_eV": 1.11, "gap_is_direct": false, "least_direct_gap_eV": 1.19, "density_g_per_cm3": 7.3, "volume_Å3_per_atom": 12.08, "magnetic_order": "none", "formation_energy_with_spin_orbit_eV_per_atom": -2.812, "band_gap_with_spin_orbit_eV": 1.11, "least_direct_gap_with_spin_orbit_eV": 1.2, "dimensions_of_bonding": 3, "is_polar": true, "nearest_neighbours_Å": {"Ti–O": 1.94, "Rh–O": 2.04, "Pa–O": 2.15}, "neighbours": {"Rh": "6 O (4 at 2.04 and 2 at 2.06 Å) [RhO₆ octahedron, angles 73 to 100°]", "Pa": "6 O (2 at 2.15, 2 at 2.16 and 2 at 2.21 Å) [PaO₆ octahedron, angles 74 to 103°]", "Ti": "6 O (2 at 1.94, 2 at 1.98 and 2 at 1.99 Å) [TiO₆ octahedron, angles 75 to 99°]", "O1": "1 Ti at 1.99 Å, 1 Rh at 2.04 Å and 1 Pa at 2.16 Å", "O2": "1 Ti at 1.94 Å, 1 Rh at 2.06 Å and 1 Pa at 2.21 Å", "O3": "1 Ti at 1.98 Å, 1 Rh at 2.04 Å and 1 Pa at 2.15 Å"}, "shortest_distances_of_other_pairs_Å": {"Rh–Pa": 3.12, "Pa–Ti": 3.19, "Rh–Ti": 3.22}, "lowest_mixture_of_other_formulas": [{"formula": "Pa2O5", "space_group": "R-3m", "share_of_atoms": 0.389, "formation_energy_eV_per_atom": -3.848, "structure_is_from": "our own calculations"}, {"formula": "TiO2", "space_group": "I4_1/amd", "share_of_atoms": 0.333, "formation_energy_eV_per_atom": -3.326, "structure_is_from": "the Materials Project"}, {"formula": "Rh2O3", "space_group": "Pbcn", "share_of_atoms": 0.278, "formation_energy_eV_per_atom": -0.894, "structure_is_from": "the Materials Project"}], "energy_above_that_mixture_meV_per_atom": 57}, "notes_on_the_results": {"notes": ["Through its 6 O, Rh shares edges with 1 Pa and 1 Ti, and corners with 4 Pa and 4 Ti. Through its 6 O, Pa shares edges with 1 Rh and 1 Ti, and corners with 4 Rh and 4 Ti. Through its 6 O, Ti shares edges with 1 Rh and 1 Pa, and corners with 4 Rh and 4 Pa.", "The formation energy is relative to fcc Rh, tetragonal Pa, ω-Ti (lower in r²SCAN than its usual form) and O₂ molecules.", "The TiO₂ in the mixture lies 14 meV per atom below its usual form, which is in space group P4_2/mnm (COD 9001681).", "No moments survive from a start with parallel spins.", "The band gap is indirect, from A to Γ. The least direct gap lies at A."]}, "run_times": {"relaxation_and_ground_state": ["The learned potential PET-MAD, first guess at the structure, which DFT may not use (18 atoms): 19 s on 4 vCPUs (AMD EPYC).", "r²SCAN single point, 3 runs (18 atoms): from 14 s (32 k-points) to 46 s (192 k-points) on 4 vCPUs (Intel Xeon), summing to 94 s.", "r²SCAN relaxation (18 atoms, 75 k-points, 6 steps): 31 s on 4 vCPUs (Intel Xeon).", "r²SCAN single point with band energies, 3 runs (18 atoms, 75 k-points): from 27 s (bands at 6 k-points) to 39 s (bands at 20 k-points) on 4 vCPUs (Intel Xeon), summing to 1.7 min.", "r²SCAN+SOC single point with band energies (18 atoms, 32 k-points, bands at 11 k-points): 23 s on 16 vCPUs (Intel Xeon).", "Together these used 23 vCPU-minutes."]}}